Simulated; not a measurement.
{"material": "amorphous SiO₂/largely crystalline HfO₂ with an oxide layer of 75% B and 25% Nb", "family": "dipole layers between amorphous silica and largely crystalline hafnia", "design": {"dopant": "Nb", "codopant": "B", "share": 75}, "added_cations_1e14_per_cm2": {"B": 5.44, "Nb": 1.81}, "method": "Learned potentials made this structure. NEP89 quenched the two films, and PET-MAD relaxed them, and then, with every mass set to 25 u, melted the middle of the stack at 5000 K, held it at 3200 K for 4.5 ps, cooled it to 1400 K in 9 ps and then to 100 K, and relaxed it. r²SCAN at 500 eV (PAW, Γ point, dipole correction) then relaxed it for up to 12 steps, towards 0.12 eV/Å. Atoms tagged 0 stayed where the potentials put them, and those tagged 2 moved as one body. The undoped stacks' and crystalline oxides' values were calculated beforehand in the DFT code, with the same PAW files. A threshold shift is the vacuum step of a blank, which is the same stack with a layer of HfO₂, less this stack's.", "check_against_measurements": "This method missed its check: for six elements, differences between mean shifts were 0.32 V off, where 0.25 was allowed and predicting no change gives 0.44. That supports a large change's direction, and not its size. The other quantities are unchecked. No measured shift was compared for B. No measured shift was compared for Nb.", "limits": "There is no silicon channel, gate metal or fixed charge, and the layer was put at the interface by hand. The potentials have no explicit long-range electrostatics. PET-MAD's energies favour large dipoles more than r²SCAN's do, so it probably exaggerates differences between layers. The slab's free faces can set its gap. The melt's height is fixed by an assumed volume for each oxide, which the added thickness mostly repeats.", "note": "This is one small glass. Its step scatters from glass to glass by 0.6 to 1.2 V, depending on the layer, so only the mean of many is a prediction. A state's shares are as the DFT code divides it among the atoms, and another division would give other shares.", "zero_of_the_shifts": "The blank only adds HfO₂ to HfO₂, which should shift nothing, yet its vacuum step lies 0.26 ± 0.05 V from that of the stack with no layer, for an unknown cause. So the zero of these shifts is unsure by about that much, and those from the blank were mostly more negative than the measured ones. This layer's mean shift is negative from the blank and positive from the stack with no layer, so the calculation doesn't show which way it moves a threshold.", "threshold_shift_of_all_cells_V": {"mean": -0.099, "standard_error": 0.079, "cells": 126, "mean_from_the_stack_with_no_layer": 0.168}, "r2SCAN": {"vacuum_step_hafnia_less_silica_eV": -0.435, "slab_gap_eV": 3.686, "highest_filled_state_shares": {"O": 0.95, "Si": 0.0, "Hf": 0.02, "B": 0.03, "Nb": 0.0}, "lowest_empty_state_shares": {"O": 0.33, "Si": 0.0, "Hf": 0.11, "B": 0.0, "Nb": 0.55}, "threshold_shift_V": -1.209, "largest_force_left_eV_per_angstrom": 3.125, "dopants": {"B": {"effective_coordination_number": 3.1, "oxygen_bond_angstrom": 1.386, "share_of_its_oxygens_on_Si": 0.12, "share_of_its_oxygens_on_Hf": 0.69}, "Nb": {"effective_coordination_number": 4.84, "oxygen_bond_angstrom": 1.937, "share_of_its_oxygens_on_Si": 0.0, "share_of_its_oxygens_on_Hf": 0.83}}, "Si_O_Si_bridges": 46, "oxygens_on_one_Si": 4, "O_O_bonds": 0}, "structure_from_the_learned_potentials": {"cell_angstrom": [10.5, 10.5, 29.0], "elements": "O O O O O O Si Si Si O O O Si O Si Si Si Si O O O O O Si O O O Si O O Si O O O Si O O O Si O O Si O O O O O Si Si O Si O O O O O Si O O Si O Si O Si Si Si O O Si O O O O Hf Hf O Hf Hf O O Hf O O O Hf O O O O O O O Hf O Hf O O O O O Hf Hf O O O Hf Hf Hf O Hf O Hf O O O Hf O Hf O O O O O Hf O O O O O Hf O O Hf O Hf O O O Hf O O Hf Hf O B B O O B O O O O O Nb B B O Nb O B O O O O O", "tags": "1100110000001101000110000111010110110110110000010000101110000101010101111222211212222121212221212122212221121111211212122121111222121111111122121111111111111111111111", "positions_angstrom": [[0.257, 5.179, 12.407], [3.481, 5.163, 10.547], [2.245, 6.961, 6.028], [9.739, 0.756, 5.242], [3.603, 0.5, 9.494], [5.904, 10.472, 10.626], [4.377, 3.445, 6.81], [8.325, 4.834, 6.59], [2.793, 5.748, 6.957], [3.972, 4.904, 6.178], [1.731, 2.239, 8.88], [9.006, 8.667, 5.57], [5.506, 9.464, 13.652], [4.532, 8.278, 13.078], [6.05, 4.673, 8.818], [6.256, 0.555, 12.084], [5.438, 9.182, 6.646], [8.047, 7.608, 6.367], [8.058, 1.578, 7.013], [3.455, 2.618, 11.002], [3.92, 7.74, 10.566], [2.16, 9.079, 7.779], [0.265, 2.458, 6.818], [9.608, 6.411, 8.601], [4.755, 3.789, 8.37], [6.853, 3.8, 9.921], [2.294, 6.88, 12.472], [1.022, 9.962, 11.446], [3.973, 8.956, 5.971], [8.161, 4.436, 12.056], [6.451, 1.424, 6.89], [6.971, 2.011, 11.967], [2.787, 4.368, 12.914], [10.213, 9.863, 7.449], [9.336, 5.575, 11.707], [1.396, 1.007, 11.106], [1.187, 9.284, 5.371], [5.642, 6.103, 9.418], [3.783, 4.044, 11.68], [9.506, 5.06, 7.703], [9.472, 5.854, 10.112], [1.672, 5.549, 13.177], [5.422, 9.258, 8.289], [1.712, 4.614, 7.428], [3.032, 2.526, 6.696], [6.487, 8.022, 6.24], [5.645, 2.652, 6.178], [4.067, 6.404, 9.699], [9.346, 2.083, 6.152], [3.34, 6.514, 8.269], [2.411, 8.58, 6.243], [6.914, 4.845, 7.437], [4.955, 0.45, 13.124], [8.411, 7.38, 7.976], [0.544, 9.361, 9.983], [6.951, 9.757, 12.864], [2.555, 1.594, 10.125], [0.404, 7.352, 8.372], [8.251, 6.157, 5.653], [1.647, 2.975, 7.451], [6.047, 0.08, 6.087], [3.304, 8.046, 12.036], [5.942, 1.275, 8.423], [6.851, 3.587, 11.526], [10.173, 9.781, 5.828], [5.156, 0.097, 9.216], [8.738, 3.546, 5.668], [0.248, 3.145, 14.771], [0.667, 8.96, 8.393], [5.387, 4.09, 12.106], [2.452, 9.383, 11.911], [5.727, 9.064, 15.19], [0.462, 6.399, 18.054], [2.041, 4.502, 22.226], [9.038, 4.496, 22.232], [0.289, 0.36, 21.934], [0.295, 7.085, 23.327], [7.339, 8.27, 19.587], [5.564, 9.457, 20.072], [7.292, 5.611, 21.947], [9.154, 0.308, 18.298], [7.292, 0.362, 21.941], [5.544, 5.942, 23.758], [0.274, 3.082, 21.743], [3.791, 1.832, 23.327], [8.989, 6.989, 19.56], [2.039, 0.692, 23.744], [2.063, 1.599, 20.305], [5.538, 3.13, 23.712], [1.996, 9.733, 19.757], [2.05, 8.385, 23.69], [3.808, 8.334, 21.739], [0.286, 1.834, 23.326], [2.084, 7.217, 19.848], [3.799, 7.087, 23.326], [10.236, 3.579, 17.958], [9.045, 8.383, 23.704], [9.338, 1.5, 16.571], [2.045, 5.946, 23.75], [2.033, 3.132, 23.693], [5.545, 9.747, 22.222], [0.342, 8.044, 19.43], [9.041, 0.687, 23.752], [3.794, 0.362, 21.932], [5.549, 8.384, 23.702], [7.289, 2.924, 19.635], [5.603, 0.305, 18.23], [5.544, 4.496, 22.235], [9.132, 8.343, 14.211], [3.677, 2.861, 19.713], [0.687, 1.022, 18.571], [5.368, 7.716, 16.573], [5.536, 0.687, 23.75], [0.008, 9.697, 12.709], [3.824, 6.621, 17.544], [7.288, 1.833, 23.334], [5.243, 6.728, 19.781], [9.04, 9.746, 22.225], [1.695, 8.176, 16.453], [9.048, 5.94, 23.756], [3.799, 3.083, 21.746], [10.369, 9.177, 17.564], [3.796, 5.609, 21.942], [7.421, 5.016, 15.393], [5.559, 1.724, 19.647], [7.338, 1.734, 17.72], [0.309, 9.61, 15.148], [9.032, 3.13, 23.71], [7.287, 3.08, 21.749], [2.043, 9.751, 22.219], [9.134, 9.462, 19.991], [0.291, 5.608, 21.941], [3.784, 8.115, 19.579], [4.224, 3.97, 18.08], [0.334, 2.777, 19.744], [9.061, 4.206, 20.124], [8.951, 1.686, 19.771], [7.367, 9.746, 18.137], [1.943, 6.153, 16.679], [6.736, 7.243, 17.894], [0.289, 8.333, 21.741], [7.297, 7.087, 23.334], [9.242, 5.35, 18.326], [7.298, 8.332, 21.744], [8.093, 2.131, 16.565], [0.618, 8.977, 16.352], [5.527, 4.192, 20.146], [5.741, 5.628, 16.258], [10.174, 9.216, 13.981], [2.264, 1.408, 16.196], [1.899, 4.148, 16.773], [8.862, 5.635, 16.421], [4.509, 9.055, 17.83], [1.552, 5.913, 14.74], [0.79, 2.705, 16.329], [1.933, 0.609, 19.274], [3.342, 1.175, 16.964], [7.558, 6.545, 14.145], [5.409, 5.331, 18.414], [3.182, 1.026, 18.414], [8.504, 7.331, 13.544], [4.644, 1.082, 16.64], [7.653, 3.028, 15.683], [2.016, 4.067, 20.056], [7.202, 4.502, 18.287], [8.91, 7.021, 12.277]]}, "structure_after_r2SCAN": {"cell_angstrom": [10.5, 10.5, 29.0], "elements": "O O O O O O Si Si Si O O O Si O Si Si Si Si O O O O O Si O O O Si O O Si O O O Si O O O Si O O Si O O O O O Si Si O Si O O O O O Si O O Si O Si O Si Si Si O O Si O O O O Hf Hf O Hf Hf O O Hf O O O Hf O O O O O O O Hf O Hf O O O O O Hf Hf O O O Hf Hf Hf O Hf O Hf O O O Hf O Hf O O O O O Hf O O O O O Hf O O Hf O Hf O O O Hf O O Hf Hf O B B O O B O O O O O Nb B B O Nb O B O O O O O", "tags": "1100110000001101000110000111010110110110110000010000101110000101010101111222211212222121212221212122212221121111211212122121111222121111111122121111111111111111111111", "positions_angstrom": [[0.279, 5.397, 12.331], [3.502, 5.129, 10.514], [2.245, 6.961, 6.028], [9.739, 0.756, 5.242], [3.574, 0.446, 9.441], [5.943, 10.41, 10.496], [4.377, 3.445, 6.81], [8.325, 4.834, 6.59], [2.793, 5.748, 6.957], [3.972, 4.904, 6.178], [1.731, 2.239, 8.88], [9.006, 8.667, 5.57], [5.467, 9.809, 13.564], [4.383, 8.499, 13.341], [6.05, 4.673, 8.818], [6.293, 0.625, 11.867], [5.438, 9.182, 6.646], [8.047, 7.608, 6.367], [8.058, 1.578, 7.013], [3.581, 2.57, 10.891], [3.957, 7.665, 10.748], [2.16, 9.079, 7.779], [0.265, 2.458, 6.818], [9.608, 6.411, 8.601], [4.755, 3.789, 8.37], [6.948, 3.844, 9.86], [2.479, 6.768, 12.78], [0.954, 9.965, 11.4], [3.973, 8.956, 5.971], [8.055, 4.521, 12.123], [6.451, 1.424, 6.89], [7.098, 2.012, 11.722], [2.747, 4.22, 12.778], [10.213, 9.863, 7.449], [9.306, 5.68, 11.737], [1.48, 0.974, 11.113], [1.187, 9.284, 5.371], [5.641, 6.102, 9.429], [3.802, 3.983, 11.611], [9.506, 5.06, 7.703], [9.411, 5.924, 10.138], [1.691, 5.393, 13.218], [5.422, 9.258, 8.289], [1.712, 4.614, 7.428], [3.032, 2.526, 6.696], [6.487, 8.022, 6.24], [5.645, 2.652, 6.178], [4.068, 6.415, 9.718], [9.346, 2.083, 6.152], [3.34, 6.514, 8.269], [2.411, 8.58, 6.243], [6.914, 4.845, 7.437], [4.94, 0.683, 12.829], [8.411, 7.38, 7.976], [0.525, 9.401, 9.932], [6.902, 9.87, 12.709], [2.586, 1.573, 10.092], [0.404, 7.352, 8.372], [8.251, 6.157, 5.653], [1.647, 2.975, 7.451], [6.047, 0.08, 6.087], [3.262, 8.004, 12.194], [5.942, 1.275, 8.423], [6.884, 3.568, 11.429], [10.173, 9.781, 5.828], [5.127, 0.093, 9.156], [8.738, 3.546, 5.668], [-0.055, 3.197, 13.934], [0.667, 8.96, 8.393], [5.439, 4.075, 12.074], [2.257, 9.209, 11.951], [5.862, 9.582, 15.075], [0.032, 5.935, 17.435], [1.686, 4.46, 21.098], [8.683, 4.454, 21.104], [-0.066, 0.319, 20.806], [-0.061, 7.044, 22.199], [6.939, 8.146, 18.538], [5.144, 9.466, 18.93], [6.937, 5.569, 20.819], [8.818, 0.135, 17.344], [6.937, 0.32, 20.813], [5.188, 5.9, 22.63], [-0.082, 3.04, 20.615], [3.435, 1.791, 22.199], [8.529, 6.881, 18.509], [1.684, 0.651, 22.616], [1.673, 1.613, 19.149], [5.183, 3.088, 22.583], [1.694, 9.652, 18.778], [1.694, 8.344, 22.562], [3.453, 8.293, 20.61], [-0.07, 1.792, 22.198], [1.869, 6.953, 18.724], [3.444, 7.046, 22.198], [9.367, 3.35, 16.78], [8.69, 8.341, 22.576], [8.98, 1.26, 15.401], [1.69, 5.904, 22.622], [1.678, 3.09, 22.565], [5.189, 9.705, 21.094], [-0.011, 7.766, 18.518], [8.686, 0.646, 22.624], [3.438, 0.32, 20.804], [5.194, 8.342, 22.574], [6.977, 2.766, 18.495], [5.284, 0.142, 16.967], [5.189, 4.455, 21.106], [8.841, 8.513, 14.039], [3.306, 2.761, 18.574], [0.287, 0.875, 17.499], [5.193, 7.574, 15.392], [5.18, 0.645, 22.621], [-0.283, 9.732, 12.422], [3.72, 6.676, 16.736], [6.933, 1.792, 22.206], [5.111, 6.794, 18.837], [8.685, 9.705, 21.096], [1.417, 7.754, 16.041], [8.692, 5.898, 22.628], [3.443, 3.041, 20.617], [10.046, 8.875, 16.796], [3.441, 5.568, 20.814], [7.01, 4.915, 14.367], [5.163, 1.712, 18.351], [7.039, 1.546, 16.6], [0.322, 9.278, 14.623], [8.676, 3.089, 22.581], [6.931, 3.038, 20.62], [1.687, 9.71, 21.09], [8.815, 9.35, 18.985], [-0.065, 5.566, 20.813], [3.467, 8.119, 18.423], [3.586, 4.246, 17.12], [0.012, 2.872, 18.507], [8.674, 4.145, 19.0], [8.602, 1.584, 18.732], [7.069, 9.603, 17.194], [1.806, 5.616, 16.748], [6.434, 7.017, 16.803], [-0.067, 8.291, 20.613], [6.941, 7.046, 22.205], [8.681, 5.271, 17.196], [6.943, 8.29, 20.615], [7.778, 1.999, 15.488], [0.45, 8.579, 15.805], [5.174, 4.145, 19.022], [5.268, 5.461, 15.156], [9.96, 9.173, 13.667], [1.81, 1.319, 15.125], [1.291, 3.504, 16.708], [8.499, 5.634, 15.241], [4.159, 8.956, 16.659], [1.552, 5.381, 14.8], [0.249, 2.438, 15.411], [1.556, 0.514, 18.2], [2.905, 1.126, 15.89], [6.711, 7.197, 13.909], [5.121, 5.368, 17.48], [2.77, 0.869, 17.31], [7.979, 7.598, 13.463], [4.199, 1.163, 15.539], [7.314, 2.967, 14.663], [1.689, 4.142, 19.008], [6.748, 4.331, 17.112], [8.556, 6.952, 12.386]]}, "run_times": ["melt and quench of 2 cells with the learned potential PET-MAD, 64 runs (166 atoms): 2,622 to 7,358 s each on 4 vCPUs (AMD EPYC, Intel Xeon).", "r²SCAN relaxation, 128 runs (166 atoms): 108 to 1,376 s each on 16 vCPUs (AMD EPYC, Intel Xeon).", "HSE06 single point, 4 runs (166 atoms): 600 to 848 s each on 16 vCPUs (AMD EPYC, Intel Xeon)."]}